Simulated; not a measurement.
{"molecule": "IrOCl4", "what": "The cross section and rate for the ionisation of tetrachlorooxoiridium by electrons, with its polarisability, in the gas", "formula": "Cl4IrO", "about": "Each species is calculated as one molecule in vacuum, in its lowest form found. Molecules are chosen to fill series, and some have never been made.", "series": ["The ions of MOCl4, in the gas", "The ions of Ir(O)X4, in the gas", "The ions of IrOClₙ, in the gas"], "method": {"structure": "The lowest form found of the neutral, a doublet, from starts that the learned potential OrbMol-v2 proposed. It was relaxed in ωB97X-D3(BJ), in PySCF.", "cross_section": "The binary-encounter-Bethe (BEB) model of Kim and Rudd (Phys. Rev. A 50, 3954), a formula with no fitted constant, on the binding and kinetic energies of Hartree–Fock orbitals from PySCF 2.15.1. Those are in def2-TZVP. The level with the largest share (82%) of the orbital that ωB97X-D3(BJ)'s ion lacks is moved to ωB97M-V's vertical ionisation energy, as is any that lies above that, and the others keep Hartree–Fock's energies, which are often too deep. The rates depend strongly on those levels, so they're rougher than the peak. It's the total over all the ions that a collision gives, but leaves out excitation followed by autoionisation. Orbitals of like energies are listed together. Atoms beyond Ne have that basis uncontracted, and SBKJC core potentials, after Huo and Kim (Chem. Phys. Lett. 319, 576). Ionisation from those cores is left out.", "on_G₀W₀'s_levels": "The same sum, on ωB97X-D3(BJ)'s orbitals in that basis, with their binding energies from PySCF's G₀W₀ (density-fitted, by analytic continuation), and with no level moved. Each estimates a band of the photoelectron spectrum, without spin–orbit coupling, though beyond about 20 eV a real band often breaks up into satellites. Levels that DFT puts deeper than 40 eV only keep DFT's energies, and are marked so. A level's make-up is Löwdin's, in the free atoms' orbitals. Each spin has levels of its own, which only roughly stand for the ion's multiplets.", "dipole_and_polarisability": "ωB97M-V without its VV10 term, in PySCF, with all electrons in x2c-TZVPPall and diffuse functions. The polarisability is the electronic part alone, from the dipole in small static fields."}, "checks_against_measurements": ["On 1 measured peak cross section of a transition metal's compound, BEB on Hartree–Fock's levels is off by 0.30 Å² (2.0%), but that is too few to judge. BEB on G₀W₀'s levels is off by 9.7%.", "The rates, and the cross sections away from the peak, aren't checked.", "On 23 measured first photoelectron bands of transition metals' compounds (mostly closed shells), G₀W₀ is off by a mean of 0.25 eV (2.6%) and at most 0.7 eV, which passes the limit of 5% that was set beforehand. Their deeper levels aren't checked.", "On 16 measured polarisabilities (of hydrides, halides, three metallocenes and OsO4), ωB97M-V is off by a mean of 0.31 Å³ (3.6%), which passes the limit of 6% that was set beforehand, as do its trends. It had no case like this one, so this counts as unchecked."], "doubts": ["Some of these results are doubtful; see the notes after them."], "vertical_ionisation_energy_eV": {"ωB97M-V": 10.64, "PBE0-D3(BJ)": 10.31, "r²SCAN-D4": 9.98, "B2GP-PLYP-D3(BJ)": 10.61, "CCSD(T)": 10.4}, "Hartree–Fock_orbitals_[binding_eV,kinetic_eV,electrons]": [[11.8, 28.4, 2, "moved to the ionisation energy"], [11.8, 30.6, 2, "moved to the ionisation energy"], [12.5, 25.8, 4], [12.6, 23.9, 2], [13.2, 37.7, 2], [14.1, 25.8, 2], [14.1, 35.7, 1], [14.7, 25.1, 2], [14.9, 25.4, 1], [15.4, 35.1, 1], [16.1, 38.8, 1], [16.4, 29.0, 2], [17.0, 55.8, 1], [17.6, 32.6, 2], [18.1, 48.3, 1], [18.6, 46.6, 2], [19.2, 47.1, 1], [19.8, 65.0, 1], [20.8, 58.2, 1], [21.3, 68.5, 1], [23.3, 64.6, 1], [29.2, 15.6, 4], [31.1, 16.2, 3], [31.5, 15.8, 1], [36.4, 79.6, 1], [41.0, 86.8, 1], [72.9, 60.6, 5], [73.8, 60.1, 1], [120.8, 46.1, 2], [565.2, 794.7, 2]], "BEB_cross_section_Å²": {"12 eV": 0.328, "15 eV": 1.9, "20 eV": 5.64, "30 eV": 11.2, "50 eV": 16.1, "70 eV": 17.2, "100 eV": 16.9, "200 eV": 13.5, "500 eV": 8.01, "1000 eV": 4.87}, "its_peak": {"eV": 77, "Å²": 17.2}, "BEB_rate_coefficient_for_Maxwellian_electrons_m³_per_s": {"kT = 2 eV": {"value": 2.8e-16, "with_the_methods'_highest_and_lowest_ionisation_energies": [2.8e-16, 3.6e-16]}, "kT = 3 eV": {"value": 2.7e-15, "with_the_methods'_highest_and_lowest_ionisation_energies": [2.7e-15, 3.1e-15]}, "kT = 5 eV": {"value": 2e-14, "with_the_methods'_highest_and_lowest_ionisation_energies": [2e-14, 2.2e-14]}, "kT = 10 eV": {"value": 1.1e-13, "with_the_methods'_highest_and_lowest_ionisation_energies": [1.1e-13, 1.2e-13]}}, "on_G₀W₀'s_levels": {"G₀W₀_levels_[binding_eV,kinetic_eV,electrons,make-up]": [[10.6, 41.3, 1, "74% Cl 3p"], [10.8, 30.8, 2, "92% Cl 3p"], [11.2, 30.8, 1, "88% Cl 3p"], [11.6, 37.8, 2, "77% Cl 3p, 22% Ir 5d"], [11.7, 25.0, 4, "98% Cl 3p"], [11.8, 28.7, 2, "94% Cl 3p"], [11.9, 46.7, 1, "59% Cl 3p, 22% O 2p"], [12.9, 28.8, 2, "90% Cl 3p"], [13.6, 27.4, 3, "86% Cl 3p"], [14.1, 37.6, 3, "64% Cl 3p, 29% O 2p"], [15.2, 29.1, 2, "62% Cl 3p"], [15.6, 41.3, 2, "66% Ir 5d, 33% Cl 3p"], [15.9, 48.9, 1, "55% Ir 5d, 33% O 2p"], [16.2, 36.8, 2, "51% Cl 3p, 34% Ir 5d"], [17.0, 62.7, 1, "44% O 2p, 37% Ir 5d"], [17.1, 49.3, 2, "48% Ir 5d, 32% O 2p"], [17.3, 56.0, 1, "51% Ir 5d, 44% O 2p"], [17.5, 64.9, 1, "48% O 2p, 35% Ir 5d"], [24.8, 16.0, 4, "92% Cl 3s"], [26.4, 16.3, 4, "88% Cl 3s"], [30.8, 81.9, 1, "80% O 2s"], [31.9, 84.1, 1, "82% O 2s"], [65.0, 61.1, 4, "99% Ir 5p", "DFT's"], [66.1, 60.5, 2, "97% Ir 5p", "DFT's"], [108.7, 47.0, 2, "98% Ir 5s", "DFT's"], [527.2, 793.9, 2, "100% O 1s", "DFT's"]], "BEB_cross_section_Å²": {"12 eV": 0.369, "15 eV": 2.67, "20 eV": 7.32, "30 eV": 13.7, "50 eV": 19.0, "70 eV": 20.1, "100 eV": 19.5, "200 eV": 15.5, "500 eV": 9.07, "1000 eV": 5.49}, "its_peak": {"eV": 74, "Å²": 20.1}, "BEB_rate_coefficient_for_Maxwellian_electrons_m³_per_s": {"kT = 2 eV": 3.7e-16, "kT = 3 eV": 3.5e-15, "kT = 5 eV": 2.5e-14, "kT = 10 eV": 1.4e-13}, "agreement": "Its first level, at 10.60 eV, is within 1% of ωB97M-V's vertical ionisation energy. Its peak is 17% above that on Hartree–Fock's levels, and its rate at kT = 3 eV is 32% above theirs."}, "in_ωB97M-V": {"dipole_moment_D": 0.27, "mean_polarisability_Å³": 16.1}, "atoms_in_ωB97X-D3(BJ)_Å": "Ir 0.000 0.000 0.000; O 1.652 0.146 0.211; Cl -0.791 0.626 -1.947; Cl -1.135 -0.795 1.699; Cl -0.501 2.107 0.775; Cl 0.078 -2.145 -0.828", "notes_on_the_results": {"doubts": ["In ωB97M-V, IrOCl4⁺ at the neutral's structure is a mixture of spins (⟨S²⟩ is 0.36, against 0.00 for a pure singlet), and no energy is corrected for that.", "The run of IrOCl4⁺ at the neutral's structure with spin–orbit coupling didn't converge in its own spin, so its values lack that shift."]}, "run_times": ["ωB97X-D3(BJ) relaxations of a neutral species, with its vibrations, and its single points in four functionals and with spin–orbit coupling, and its ions at that structure, its Hartree–Fock orbitals and its dipole in small fields, in PySCF (6 atoms): 2,568 s on 8 vCPUs (AMD EPYC).", "ωB97X-D3(BJ) single points of a neutral and its cation, with the neutral's Hartree–Fock orbitals and G0W0 levels, in PySCF (6 atoms): 258 s on 8 vCPUs (Intel Xeon)."]}